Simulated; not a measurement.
{"formula": "Ag2AlBS4", "space_group": "I-4", "property": "dielectric response", "method": {"name": "r²SCAN perturbation theory, at 0 K", "program": "dft"}, "notes": ["The indices and the reflectance, at normal incidence, hold well below the gap and above the vibrations, and the polarisability is by Clausius and Mossotti's relation. A single permittivity is a mean over directions, and the single index and the reflectance follow from the mean electronic permittivity. The principal indices are listed lowest first, and the birefringence is their spread.", "Tensors have x along a and y in the plane of a and b, and a Born tensor is that of the atom at its site's listed position, with a row for each direction of the field. An element's sites are numbered in the structure's order.", "The listed frequencies are harmonic, at Γ and transverse, with each degenerate set given once. Stability away from Γ wasn't calculated.", "The static permittivity is for a cell that keeps its shape, so it leaves out any part from a piezoelectric strain.", "The remaining notes are on the crystal's structure and ground state.", "r²SCAN puts Cu's and Ag's filled d levels too high, so such a compound's gap is typically 0.6 to 1.1 eV too narrow, and can close."], "caution": "Some of these results are doubtful; see the notes after them.", "structure": {"cell": {"a": 5.59, "c": 9.546}, "sites": [["Ag", "2a", 0, 0, 0], ["Ag", "2c", 0, 0.5, 0.25], ["Al", "2b", 0, 0, 0.5], ["B", "2d", 0, 0.5, 0.75], ["S", "8g", 0.1821, 0.2784, 0.6353]], "relaxed_in": "r²SCAN", "starting_structure": "a calculated one from the Alexandria database"}, "values": {"static_permittivity": 8.47, "electronic_permittivity": 6.06, "ionic_permittivity": 2.41, "refractive_index": 2.46, "principal_refractive_indices": [2.395, 2.493, 2.493], "birefringence": 0.098, "reflectance_below_the_gap": 0.178, "electronic_polarisability_Å3_per_formula_unit": 22.3, "static_permittivity_tensor": [[8.7, 0, 0], [0, 8.7, 0], [0, 0, 8.0]], "electronic_permittivity_tensor": [[6.22, 0, 0], [0, 6.22, 0], [0, 0, 5.74]], "born_charges_e": [{"site": "Ag1", "mean": 0.96, "tensor": [[0.99, -0.08, 0], [0.08, 0.99, 0], [0, 0, 0.89]]}, {"site": "Ag2", "mean": 1.09, "tensor": [[1.25, 0.08, 0], [-0.08, 1.25, 0], [0, 0, 0.77]]}, {"site": "Al", "mean": 2.74, "tensor": [[2.71, -0.17, 0], [0.17, 2.71, 0], [0, 0, 2.79]]}, {"site": "B", "mean": 2.06, "tensor": [[2.1, -0.03, 0], [0.03, 2.1, 0], [0, 0, 1.99]]}, {"site": "S", "mean": -1.71, "tensor": [[-1.54, 0.2, 0.12], [0.11, -1.98, -0.72], [0.06, -0.63, -1.61]]}], "infrared_active_frequencies_cm-1": [37, 59, 93, 127, 210, 258, 292, 317, 438, 442, 584, 604], "permittivity_that_each_adds": [0.06, 0.03, 0.07, 0.45, 0.21, 0.29, 0.15, 0.0, 0.21, 0.39, 0.16, 0.4], "other_optical_frequencies_cm-1": [263, 306, 417], "highest_polar_longitudinal_frequency_cm-1": 635}, "ground_state": {"method": "r²SCAN", "program": "dft", "energy_above_hull_meV_per_atom": 28, "magnetic_order": "none"}, "notes_on_the_results": {"notes": ["The k-mesh may be coarse for the vibrations. It wasn't refined further, since a small error in their forces would change the static permittivity by under 4%.", "Of the 2.41 that the ions add to the mean permittivity, 0.45 comes from the vibration at 127 cm⁻¹ (kinetic energy 44% Ag, 39% S and 14% Al), 0.40 from that at 604 cm⁻¹ (86% B and 13% S) and 0.39 from that at 442 cm⁻¹ (51% S and 49% Al). The polar vibrations' mean frequency, weighted by what each adds and taken over inverse squares, is 213 cm⁻¹. That leaves out those under 93 cm⁻¹, which together add only 0.09.", "The lowest optical vibration's kinetic energy is 84% Ag and 15% S, and the highest one's 86% B and 13% S."], "on_the_method": {"known_error": "In our tests against measurements, in r²SCAN, electronic permittivities over 5, in transition metals' compounds, were typically 16% too high (12 crystals), and static ones under 20 in those compounds were 13% off (10, mostly measured at room temperature)."}}, "run_times": {"this_property": ["r²SCAN DFPT Γ-point phonons, permittivity and Born charges with their ground state (8 atoms, 5×5×5 k-mesh, 5×5×5 k-mesh for the density and further k-points of its own for the field's response): 19 s on 16 vCPUs (AMD EPYC)."]}}